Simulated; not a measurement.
{"formula": "Li2Mn(CO3)(PO4)", "space_group": "P2_1/m", "property": "relaxed structure and formation energy", "method": {"name": "r²SCAN+U (U = 1.7 eV on Mn)", "program": "dft", "known_error": "On oxides and halides with a U in our tests, it missed measured formation enthalpies by 0.03 eV per atom and volumes by 1% on average. Its competing phases and elements may have used any of our builds. Put on one zero, their energies agreed within 0.13 meV per atom in nine of ten, but about one magnetic run in fifty ended in another state."}, "notes": ["A learned potential took the relaxation's first steps, and DFT finished it. No distortion of lower symmetry was looked for, except any that an order of spins or orbitals brings, so the crystal may be unstable against one.", "The hull is built from a list of measured and predicted phases of these elements, in the same method. Most of those were relaxed by a learned potential and then loosely by DFT, which in a few left the potential's cell as it was.", "The energies of the metals with a U, and of O₂, F₂ and Cl₂, each have a shift that is fitted to measured formation enthalpies.", "A label such as O1 counts that element's sites, in the structure's order.", "The formation energy is relative to bcc Li, Mn's fitted energy, graphite, black P (measured enthalpies usually start from red P or else from white P, which lies higher) and O₂'s fitted energy.", "The relaxed crystal is itself among the listed phases, one from the Materials Project.", "In our tests on oxides, the gap in r²SCAN with a U missed measured ones by 0.5 eV on average, and was about as often too wide as too narrow.", "r²SCAN+U can choose the wrong magnetic order, or give one to a crystal that really has none."], "caution": "Some of these results are doubtful; see the notes after them.", "values": {"formation_energy_eV_per_atom": -2.205, "energy_above_hull_meV_per_atom": 28, "band_gap_eV": 1.3, "gap_is_direct": false, "least_direct_gap_eV": 1.47, "density_g_per_cm3": 2.79, "volume_Å3_per_atom": 11.09, "magnetic_order": "ferromagnetic", "kind_of_order_is_decided_in_this_method": false, "net_moment_μB_per_formula_unit": 4.0, "dimensions_of_bonding": 3, "is_polar": false, "nearest_neighbours_Å": {"C–O": 1.25, "P–O": 1.53, "Mn–O": 1.9, "Li–O": 1.96}, "neighbours": {"Li": "6 O (5 at 1.96 to 2.37 and 1 at 2.75 Å) [1 more O at 3.20 Å]", "Mn": "6 O at 1.90 to 2.30 Å", "C": "3 O (1 at 1.25, 1 at 1.28 and 1 at 1.32 Å)", "P": "4 O (3 at 1.53 and 1 at 1.56 Å)", "O1": "1 P at 1.53 Å, 2 Li at 2.15 Å and 1 Mn at 2.18 Å", "O2": "1 C at 1.28 Å, 2 Li at 2.12 Å and 1 Mn at 2.30 Å", "O3": "1 P at 1.56 Å, 1 Mn at 1.92 Å (P–O–Mn 119°) and 2 Li at 2.75 Å", "O4": "1 C at 1.25 Å and 2 Li at 1.96 Å", "O5": "1 C at 1.32 Å, 1 Mn at 1.97 Å and 2 Li at 2.14 Å", "O6": "1 P at 1.53 Å, 1 Mn at 1.90 Å (P–O–Mn 136°) and 1 Li at 2.37 Å"}, "shortest_distances_of_other_pairs_Å": {"Mn–C": 2.54, "Li–C": 2.82, "Li–Li": 2.86, "Li–Mn": 2.88}, "lowest_mixture_of_other_formulas": [{"formula": "LiMn(CO3)2", "space_group": "P-1", "share_of_atoms": 0.417, "formation_energy_eV_per_atom": -1.825, "structure_is_from": "the Materials Project"}, {"formula": "Li3PO4", "space_group": "Pmn2_1", "share_of_atoms": 0.333, "formation_energy_eV_per_atom": -2.662, "structure_is_from": "the Materials Project"}, {"formula": "MnPO4", "space_group": "P2_1/c", "share_of_atoms": 0.25, "formation_energy_eV_per_atom": -2.34, "structure_is_by_analogy": true}], "energy_above_that_mixture_meV_per_atom": 28}, "structure": {"cell": {"a": 5.073, "b": 6.204, "c": 8.463, "beta": 91.82}, "sites": [["Li", "4f", 0.2168, 0.0195, 0.2873], ["Mn", "2e", 0.7732, 0.25, 0.1493], ["C", "2e", 0.7163, 0.25, 0.4465], ["P", "2e", 0.2971, 0.25, 0.9304], ["O", "2e", 0.1924, 0.25, 0.0978], ["O", "2e", 0.5026, 0.25, 0.362], ["O", "2e", 0.604, 0.25, 0.9438], ["O", "2e", 0.7305, 0.25, 0.5948], ["O", "2e", 0.9343, 0.25, 0.3645], ["O", "4f", 0.1997, 0.0551, 0.8339]], "relaxed_in": "r²SCAN+U (U = 1.7 eV on Mn)", "before_relaxation": {"source": "a calculated one from the Materials Project", "space_group": "P2_1/m", "cell": {"a": 5.177, "b": 6.296, "c": 8.581, "beta": 92.26}, "sites": [["Li", "4f", 0.2194, 0.0207, 0.2866], ["Mn", "2e", 0.7734, 0.25, 0.1482], ["C", "2e", 0.7192, 0.25, 0.4451], ["P", "2e", 0.2923, 0.25, 0.932], ["O", "2e", 0.1896, 0.25, 0.0985], ["O", "2e", 0.5079, 0.25, 0.3593], ["O", "2e", 0.5958, 0.25, 0.945], ["O", "2e", 0.7325, 0.25, 0.5928], ["O", "2e", 0.9353, 0.25, 0.3647], ["O", "4f", 0.1954, 0.0566, 0.8355]]}}, "notes_on_the_results": {"notes": ["Another state ties with parallel spins, which are shown by convention.", "The lowest orders that were compared lie within 1 meV per magnetic atom of each other, so in this method the crystal would order only below about 10 K, if at all, unless other pairs of spins couple more strongly.", "Through its 6 O, Li shares faces with 1 Li and 1 Mn, an edge with 1 Li, and corners with 2 Mn, 3 C and 3 P. Through its 6 O, Mn shares faces with 2 Li, an edge with 1 C, and corners with 4 Li and 4 P. Through its 3 O, C shares an edge with 1 Mn, and corners with 6 Li. Through its 4 O, P shares corners with 6 Li and 4 Mn.", "Another structure of this formula, one from the Materials Project in space group P-1, lies 12 meV per atom below the crystal. That structure has a formation energy of −2.216 eV per atom and 10.9 Å³ per atom, and is listed with 24 atoms in its primitive cell. On its own mesh of k-points, that structure's gap is 1.5 eV in r²SCAN+U (a full calculation may find another magnetic order, and a gap that differs by about 1 eV).", "The magnetic order is undecided, since the lowest states are too close to rank with confidence.", "Occupations of the d shells' natural orbitals, out of 1 for each spin, with U = 1.7 eV on Mn: Mn, majority 1.00 × 2, 0.99, 0.98, 0.45 and minority 0.24, 0.14, 0.08, 0.07, 0.04.", "The electrons with a U may settle in several states, and this is the lowest that a search found in this cell.", "The band gap is indirect, from a point near k = (0, 0.4, 0.5) to a point near k = (0.16, 0, 0.03). Both edges of the gap belong to the majority spin. The least direct gap within one spin lies at the zone-boundary point k = (0, 0, 0.5). Here k is in the reciprocal axes of the conventional cell."]}, "run_times": {"relaxation_and_ground_state": ["The learned potential PET-OMat, first guess at the structure, which DFT may not use (24 atoms): 13 s on 4 vCPUs (AMD EPYC).", "r²SCAN+U single point, 8 runs (24 atoms, spin-polarised): from 17 s (24 k-points, light settings) to 24 s (32 k-points, light settings) on 4 vCPUs (Intel Xeon), summing to 2.8 min.", "r²SCAN+U single point, 11 runs (spin-polarised): from 8 s (48 atoms, 12 k-points, light settings) to 55 s (48 atoms, 72 k-points) on 16 vCPUs, summing to 3.6 min.", "r²SCAN+U search for the lowest filling of the orbitals, 2 runs (24 atoms, 12 k-points, spin-polarised, light settings): 17 to 26 s each on 4 vCPUs (Intel Xeon).", "r²SCAN+U relaxation (24 atoms, 36 k-points, spin-polarised, 8 steps): 22 s on 16 vCPUs (AMD EPYC).", "r²SCAN+U single point with band energies, 2 runs (24 atoms, 144 k-points, spin-polarised): 31 s (bands at 39 k-points) and 66 s (bands at 98 k-points) on 16 vCPUs (Intel Xeon).", "Together these used 1.7 vCPU-hours."]}}